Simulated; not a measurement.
{"formula": "PtAgAu4", "space_group": "Cmmm", "property": "relaxed structure and formation energy", "method": {"name": "r²SCAN", "program": "dft", "known_error": "On alloys and other crystals with few anions or none in our tests, it missed measured formation enthalpies by 0.05 eV per atom and volumes by 1.5% on average. Its competing phases and elements may have used any of our builds. Put on one zero, their energies agreed within 0.13 meV per atom in nine of ten, but about one magnetic run in fifty ended in another state."}, "notes": ["A learned potential took the relaxation's first steps, and DFT finished it. No distortion of lower symmetry was looked for, except any that an order of spins or orbitals brings, so the crystal may be unstable against one.", "The values with spin–orbit coupling rest on a further run, with no atom moved. All the others leave it out.", "The hull is built from a list of measured and predicted phases of these elements, in the same method. Most of those were relaxed by a learned potential and then loosely by DFT, which in a few left the potential's cell as it was.", "In our tests the cohesive energies of 22 transition metals missed by 0.4 eV per atom on average, and a compound carries its elements' errors in proportion.", "The states at the Fermi level are averaged over about 0.1 eV.", "A label such as Au1 counts that element's sites, in the structure's order.", "The formation energy is relative to fcc Pt, fcc Ag and fcc Au.", "Our list of phases has no other structure of this formula, so none was compared."], "values": {"formation_energy_eV_per_atom": -0.022, "energy_above_hull_meV_per_atom": 18, "cohesive_energy_eV_per_atom": 3.73, "band_gap_eV": 0.0, "states_at_fermi_level_per_eV_per_atom": 0.26, "unenhanced_sommerfeld_coefficient_mJ_per_K2_per_mol_of_atoms": 0.62, "density_g_per_cm3": 17.7, "volume_Å3_per_atom": 17.06, "magnetic_order": "none", "formation_energy_with_spin_orbit_eV_per_atom": -0.017, "band_gap_with_spin_orbit_eV": 0.0, "states_at_fermi_level_with_spin_orbit_per_eV_per_atom": 0.29, "dimensions_of_bonding": 3, "is_polar": false, "nearest_neighbours_Å": {"Pt–Au": 2.83, "Ag–Au": 2.85}, "neighbours": {"Pt": "8 Au (4 at 2.83 and 4 at 2.87 Å) and 4 Ag at 2.93 Å [cuboctahedron]", "Ag": "8 Au at 2.85 Å and 4 Pt at 2.93 Å [cuboctahedron]", "Au1": "2 Ag at 2.85 Å, 2 Pt at 2.87 Å and 8 Au (4 at 2.90 and 4 at 2.93 Å) [cuboctahedron]", "Au2": "2 Pt at 2.83 Å, 2 Ag at 2.85 Å and 8 Au (2 at 2.90, 4 at 2.93 and 2 at 2.94 Å) [cuboctahedron]"}, "lowest_mixture_of_other_formulas": [{"formula": "AgAu3", "space_group": "Pm-3m", "share_of_atoms": 0.533, "formation_energy_eV_per_atom": -0.06, "structure_is_from": "the Materials Project"}, {"formula": "AgAu8", "space_group": "I4/mmm", "share_of_atoms": 0.3, "formation_energy_eV_per_atom": -0.028, "structure_is_from": "Alexandria"}, {"formula": "Pt", "share_of_atoms": 0.167}], "energy_above_that_mixture_meV_per_atom": 18}, "structure": {"cell": {"a": 4.174, "b": 11.931, "c": 4.11}, "sites": [["Pt", "2a", 0, 0, 0], ["Ag", "2c", 0.5, 0, 0.5], ["Au", "4i", 0, 0.3346, 0], ["Au", "4j", 0, 0.1632, 0.5]], "relaxed_in": "r²SCAN", "before_relaxation": {"source": "a calculated one from the Alexandria database", "space_group": "Cmmm", "cell": {"a": 4.19, "b": 12.144, "c": 4.13}, "sites": [["Pt", "2a", 0, 0, 0], ["Ag", "2c", 0.5, 0, 0.5], ["Au", "4i", 0, 0.3346, 0], ["Au", "4j", 0, 0.1632, 0.5]]}}, "notes_on_the_results": {"notes": ["No lower state came from starting with parallel spins."]}, "run_times": {"relaxation_and_ground_state": ["The learned potential PET-MAD, first guess at the structure, which DFT may not use (6 atoms): 18 s on 4 vCPUs (AMD EPYC).", "r²SCAN single point, 5 runs (6 atoms): from 10 s (120 k-points, spin-polarised) to 22 s (864 k-points) on 4 vCPUs (AMD EPYC), summing to 72 s.", "r²SCAN relaxation (6 atoms, 378 k-points, 6 steps): 22 s on 4 vCPUs (AMD EPYC).", "r²SCAN relaxation (6 atoms, 864 k-points, 7 steps): 15 s on 16 vCPUs (AMD EPYC).", "r²SCAN single point with band energies (6 atoms, 480 k-points, bands at 358 k-points): 7 s on 16 vCPUs (AMD EPYC).", "r²SCAN single point with density of states (6 atoms, 192 k-points, 1,536-point k-mesh for the density of states): 14 s on 4 vCPUs (AMD EPYC).", "r²SCAN+SOC single point with density of states (6 atoms, 192 k-points, 1,536-point k-mesh for the density of states): 24 s on 16 vCPUs (AMD EPYC).", "Together these used 21 vCPU-minutes."]}}